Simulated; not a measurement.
{"formula": "C2S7Cl6", "space_group": "P-1", "property": "refractive index and optical absorption", "method": {"name": "r²SCAN+rVV10 by independent particles, moved to HSE06's gap, without excitons, local fields, phonons or spin–orbit coupling", "program": "dft", "known_error": "In our tests on three crystals of molecules or rare-gas atoms the refractive index was 6 to 9% too high, partly because their relaxed cells are denser than the measured ones."}, "notes": ["Local fields, which are strong in a molecule or a molecular ion, would lower the index most along its bonds, and can halve the birefringence.", "The onsets rest on HSE06's gap, which is too narrow in such crystals, and leave out excitons, which lower a real edge and so take back much of that error, or reverse it. In our two tests, that gap lay 0.3 and 0.4 eV above the measured edge of absorption.", "Coordinates of k are in the reciprocal axes of the conventional cell.", "The remaining notes are on the crystal's structure and ground state.", "In a crystal of molecules, the gap in r²SCAN+rVV10 was typically 35 to 45% narrower than by G₀W₀ in our tests."], "values": {"refractive_index_at_long_wavelengths": 1.96, "electronic_permittivity": 3.85, "refractive_index_at_589_nm": 2.03, "refractive_index_at_589_nm_by_polarisation": {"at 48° from c": 1.91, "at 25° from a": 1.92, "at 37° from b": 2.23}, "birefringence_at_long_wavelengths": 0.266, "birefringence_at_589_nm": 0.319, "abbe_number": 21, "onset_of_direct_absorption_at_1_per_μm_eV": 3.99, "onset_above_band_gap_eV": 0.11, "onset_of_direct_absorption_at_10_per_μm_eV": 4.12, "direct_absorption_at_589_nm_per_μm": 0, "efficiency_of_an_ideal_solar_cell_0.5_μm_thick_by_direct_absorption_percent": 0.0}, "structure": {"cell": {"a": 5.657, "b": 10.937, "c": 12.484, "alpha": 104.69, "beta": 92.77, "gamma": 96.21}, "sites": [["C", "2i", 0.011, 0.034, 0.3197], ["C", "2i", 0.4294, 0.4568, 0.6744], ["S", "2i", 0.0756, 0.0112, 0.8297], ["S", "2i", 0.09, 0.1356, 0.1193], ["S", "2i", 0.1505, 0.7327, 0.8703], ["S", "2i", 0.2128, 0.729, 0.1357], ["S", "2i", 0.2771, 0.5418, 0.114], ["S", "2i", 0.3751, 0.7929, 0.0128], ["S", "2i", 0.3872, 0.4547, 0.8189], ["Cl", "2i", 0.0895, 0.8195, 0.6108], ["Cl", "2i", 0.1362, 0.0942, 0.6358], ["Cl", "2i", 0.1342, 0.4575, 0.6196], ["Cl", "2i", 0.3241, 0.0472, 0.3487], ["Cl", "2i", 0.3878, 0.4048, 0.3355], ["Cl", "2i", 0.45, 0.6805, 0.4008]], "relaxed_in": "r²SCAN+rVV10", "starting_structure": "a measured one from the Crystallography Open Database"}, "ground_state": {"method": "r²SCAN+rVV10", "program": "dft", "energy_above_hull_meV_per_atom": 96, "magnetic_order": "none"}, "notes_on_the_results": {"notes": ["Every transition is moved up by 0.89 eV, which makes the least direct gap 3.99 eV, as in HSE06. The band gap in HSE06 is 3.88 eV, and without phonons nothing is absorbed between the two.", "The transition across r²SCAN+rVV10's least direct gap, at a point near k = (0.16, 0.21, −0.14), is weak: its Kane energy 2|p|²/m is 0.41 eV, as a mean over polarisations. The first transition at that point whose mean Kane energy is 1 eV or more lies 1.23 eV higher.", "Some polarisation reaches 1 per μm at 3.99 eV, and at 4.18 eV all of them do, a spread of 0.18 eV. The first polarisation lies at 17° from b and the last at 32° from a, 82° apart.", "Up to 11 eV, the mean ε₂, smoothed by 0.1 eV, has peaks of 2.2 at 4.3 eV, 3.0 at 5.3 eV and 4.1 at 9.4 eV."]}, "run_times": {"this_property": ["HSE06 single point with band energies (30 atoms, 12 k-points, bands at 7 k-points): 30 s on 32 vCPUs (AMD EPYC).", "r²SCAN+rVV10 single point with independent-particle optics (30 atoms, 30 k-points, 227 bands, k·p interpolation between the k-points): 58 s on 16 vCPUs (AMD EPYC).", "r²SCAN+rVV10 single point with independent-particle optics (30 atoms, 30 k-points, 1 k-point for the optics, 60 empty bands): 35 s on 16 vCPUs (AMD EPYC).", "Together these used 41 vCPU-minutes."]}}